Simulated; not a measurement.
{"formula": "Ba(AsF6)2", "space_group": "P1", "property": "spin–orbit splittings at the band edges", "method": {"name": "r²SCAN with spin–orbit coupling", "program": "dft", "known_error": "In our tests on 11 semiconductors with no atom heavier than tellurium, r²SCAN's split-off energies were typically 5% under the measured ones (in Carrier and Wei, arXiv:cond-mat/0403409), while its gaps are usually too narrow, and its spin splittings have had only one test against measurement (Sakano et al., arXiv:1205.3005)."}, "notes": ["The bands, and so the gap, were made self-consistent with spin–orbit coupling, with no atom moved.", "Coordinates of k are in the reciprocal axes of the conventional cell.", "The remaining notes are on the crystal's structure and ground state.", "The gap of a halide in r²SCAN+rVV10 is typically 25 to 35% too narrow, by our tests."], "caution": "The crystal's structure or ground state is in some doubt; see the notes after the results.", "values": {"r²SCAN_gap_without_the_coupling_eV": 6.45, "r²SCAN_gap_with_the_coupling_eV": 6.45, "valence_top_at": "near k = (0.04, 0.29, −0.44)", "conduction_bottom_at": "Γ", "valence_spin_splitting_meV": 3, "conduction_spin_splitting_meV": 0, "conduction_spin_splitting_coefficient_α_eV_Å": "under 0.05"}, "structure": {"cell": {"a": 4.907, "b": 5.307, "c": 9.508, "alpha": 89.7, "beta": 104.37, "gamma": 117.48}, "sites": [["Ba", "1a", 0, 0, 0], ["As", "1a", 0.2495, 0.5433, 0.7354], ["As", "1a", 0.3627, 0.6747, 0.2629], ["F", "1a", 0.0426, 0.512, 0.0935], ["F", "1a", 0.3313, 0.8524, 0.8504], ["F", "1a", 0.1953, 0.2412, 0.6461], ["F", "1a", 0.1375, 0.4071, 0.348], ["F", "1a", 0.1862, 0.8836, 0.2862], ["F", "1a", 0.6294, 0.7476, 0.7139], ["F", "1a", 0.4489, 0.4612, 0.9035], ["F", "1a", 0.562, -0.0669, 0.1511], ["F", "1a", 0.5146, 0.4653, 0.2059], ["F", "1a", 0.676, 0.8453, 0.4116], ["F", "1a", 1.0668, 0.6446, 0.5895], ["F", "1a", 0.9018, 0.3549, 0.7907]], "relaxed_in": "r²SCAN+rVV10", "starting_structure": "a guess, made by putting other elements into another crystal's structure, and relaxing or resizing it with learned potentials"}, "ground_state": {"method": "r²SCAN+rVV10", "program": "dft", "energy_above_hull_meV_per_atom": 0, "magnetic_order": "none"}, "notes_on_the_results": {"notes": ["Without the coupling, neither edge is a threefold level that lies clear of the other bands, so no split-off energy is given.", "Spins at the valence edge: the band's two branches lie 3.5 meV apart. The edge is a valley away from the k-points at which time reversal makes them meet, so it has no linear coefficient.", "Spins at the conduction edge: the band's two branches lie within 1 meV of each other. Near Γ they have no splitting that is linear in k, or one with a coefficient under 0.05 eV Å.", "The remaining notes are on the crystal's structure and ground state.", "The crystal's relaxation moved far from the starting structure."]}, "run_times": {"this_property": ["r²SCAN single point (15 atoms, 60 k-points): 15 s on 4 vCPUs (AMD EPYC).", "r²SCAN single point (15 atoms, 192 k-points): 17 s on 16 vCPUs (AMD EPYC).", "r²SCAN single point with band energies, 2 runs (15 atoms, 60 k-points): 13 s (bands at 52 k-points) and 22 s (bands at 176 k-points) on 16 vCPUs (AMD EPYC).", "r²SCAN+SOC single point with band energies (15 atoms, 60 k-points, with a search for the band edges over many further k-points): 68 s on 16 vCPUs (AMD EPYC).", "Together these used 33 vCPU-minutes."]}}